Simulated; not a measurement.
{"fragment": "COOH", "formula": "CHO2", "covered_by": "CO*, 4 in the cell, or 3.9 a nm²", "face": "Ir(111)", "about": "Part of a network of reactions for the thermal atomic layer deposition of Ir on itself. The slab was cut from the crystal at rev-vdW-DF2's lattice (a = 3.859 Å), and is 11.1 Å thick, with its lowest 67% of atoms held. In rev-vdW-DF2's tests of this slab with Cl, CO and an adatom, a finer k-mesh than the energies' moved an energy of adsorption by up to 0.02 eV (1.0%), a wider cell (where the site was the same) by 0.05 eV (2.3%), and more held layers by 0.06 eV (2.9%), where the percentages are of those energies' mean size.", "method": "Plane-wave PAW DFT in our DFT code. rev-vdW-DF2 made the structures and vibrations, from starts that learned potentials proposed, and r²SCAN+rVV10, optB88-vdW and RPBE are single points on those structures. optB88-vdW is close kin to rev-vdW-DF2, so their agreement shows little. RPBE has no dispersion, so it binds large fragments too weakly, to the slab and to each other. A star marks what is adsorbed. Energies are electronic, with no zero-point energy unless they say so. PET-MAD ran with D3 dispersion. The slab is Ir96, with its lowest 64 atoms held, in a cell of 1.03 nm² by 27.5 Å, with a dipole correction. Its k-mesh is 2×2 shifted for structures and 3×3 shifted for energies, which are extrapolated from a Gaussian smearing of 0.2 eV. Each energy had a search for lower electronic states. rev-vdW-DF2's also tested for a magnet, and the other methods have spin only where it found one. In a bond or a structure the slab's atoms are marked (s) and the layer's (l), and z is from the slab's highest atom under the layer alone. Atoms count as bonded within 1.22 times the sum of their covalent radii plus 0.1 Å, and hollows of different stacking aren't told apart. Wavenumbers are with the slab held still, so by the reduced mass the stretch of a bond to one of its atoms is too low, by up to about half where that atom is much the lighter. The layer is held still too, so the stretch of a heavy atom's bond to one of its light atoms can be several times too low. The layer's copies are spectators, and whatever the equation names is added to them. Every structure has that same count, which stay whole on the slab but are arranged anew, and its energy is taken against the layer alone, as its own search arranged it, which needn't be the lowest way. What is added can squeeze the spectators into the rest of a small cell, which can cost more than on a wide face at this coverage. Only a metal atom that is added, bare or in a complex, may bond to spectators, and not if one of its ligands is their like. Any other bond to one counts as another species, and so as another step. Whether such a layer would form, or last at a process's temperature, isn't tested here.", "the_layer_alone_in_rev-vdW-DF2": {"copies_by_their_bonds": {"C to 1 Ir": 4}}, "known_errors": ["Against 9 binding energies of H, O and small molecules on Ru, Rh and Ir, derived from measurements, the mean absolute error was 0.33 eV (29% of the mean size) in rev-vdW-DF2, 0.49 (43%) in r²SCAN+rVV10, 0.33 (29%) in optB88-vdW and 0.29 (25%) in RPBE. In rev-vdW-DF2, all of them were too strong. RPBE's error is mostly that of NH₃ and two alkanes, which it binds too weakly or not at all. In rev-vdW-DF2, 7 differences between them of over 0.2 eV (0.61 on average) were 25% off, and 100% had the right sign. So rev-vdW-DF2 missed our pass mark (0.2 eV and 25%, with differences under 50% off and 85% right in sign). Trends between faces are barely tested. No measured case had a halogen, a precursor or a large ligand, or was on Mo or a compound.", "That check is of clean faces. Among spectators only two values were checked, water's binding among O on Ru and CO's barrier to burning among O on Rh (with 0.44 of a layer, against the measured 0.5), and the mean absolute error was 0.18 eV (20% of the mean size) in rev-vdW-DF2, 0.33 (37%) in r²SCAN+rVV10, 0.18 (21%) in optB88-vdW and 0.27 (30%) in RPBE. These are too few for a pass.", "A lower arrangement may exist. A fragment that is no step's reactant has seldom had such a start.", "Of 161 random states and tops on covered faces, a search twice as long from another seed found one lower by over 0.1 eV for 29 (18%), by 1.12 eV at most, and only a higher one for 25. It found one for 1 of the 2 that had none.", "In 14 random cases with no spin in the narrower cells, VASP's r²SCAN+rVV10 gave the saddles' heights over their two ends within 0.008 eV of this program's on average (1.0% of their mean size), and 0.04 eV at worst."], "search": "The learned potential PET-MAD relaxed 72 starts, and then 32 changes to the lowest. Some were set aside, as it broke up (2 starts). Another learned potential relaxed the lowest again. DFT relaxed 3 of the proposed structures.", "reaction": "2 H2O(g) + CH4(g) → COOH* + 3.5 H2(g)", "its_energy_eV": {"covered": {"rev-vdW-DF2": 1.2, "r²SCAN+rVV10": 1.18, "optB88-vdW": 1.15, "RPBE": 2.27, "range": "1.12 eV, 77% of their mean size (0.05 eV without RPBE)", "signs": "agree"}, "clean": {"rev-vdW-DF2": 1.02, "r²SCAN+rVV10": 1.05, "optB88-vdW": 0.98, "RPBE": 1.9}}, "rise_from_the_clean_face_eV": {"rev-vdW-DF2": 0.18, "r²SCAN+rVV10": 0.14, "optB88-vdW": 0.17, "RPBE": 0.37, "range": "0.23 eV, 107% of their mean size (0.04 eV without RPBE)", "signs": "agree"}, "in_rev-vdW-DF2": {"bonded": "O to 1 Ir; C to 1 Ir", "bonded_on_the_clean_face": "O to 1 Ir; C to 1 Ir", "bonds_to_the_slab_Å": {"O1–Ir(s)": [2.16], "C2–Ir(s)": [1.99]}, "own_bonds_Å": {"O1–C2": 1.27, "C2–O3": 1.33, "O3–H4": 0.98}, "bader_charge_e": -0.24, "bader_charges_e": {"O1": -1.04, "C2": 1.28, "O3": -1.06, "H4": 0.58}, "work_function_eV": {"the_layer_alone": 5.99, "with_it": 5.95}, "wavenumbers_cm-1": "83 160 176 293 380 511 591 709 1128 1237 1424 3586", "to_the_nearest_spectators_Å": ["O1–C(l) 3.07", "O1–C(l) 3.17", "C2–C(l) 3.45"], "structure_Å": "O1 0.00 0.00 1.85; C2 0.56 -1.14 1.73; O3 0.75 -1.79 2.87; H4 1.17 -2.66 2.66; Ir(s) -0.30 0.59 -0.20; Ir(s) 1.02 -1.77 -0.10; C(l) -3.04 0.40 1.82; C(l) 1.07 2.98 1.83; C(l) 3.94 -1.78 1.83"}, "run_times": ["a search for a fragment's layers with the learned potential PET-MAD (136 atoms): 3,047 s on 16 vCPUs (AMD EPYC).", "anneals by molecular dynamics, and relaxations with a learned potential, and not DFT (104 atoms): 102 s on one shared H100.", "relaxations with a learned potential, and not DFT, 2 runs (104 to 108 atoms): 1 to 3 s each on one shared H100.", "rev-vdW-DF2 relaxation of a slab in our DFT code, 8 runs (104 to 108 atoms): 62 to 162 s each on 16 vCPUs (AMD EPYC, Intel Xeon).", "rev-vdW-DF2 single point on a slab in our DFT code, with a search for lower electronic states, 3 runs (104 to 108 atoms): 61 to 556 s each on 16 vCPUs (AMD EPYC, Intel Xeon).", "a search for a fragment's poses with the learned potential PET-MAD (100 atoms): 265 s on 16 vCPUs (AMD EPYC).", "a search for a fragment's poses among spectators with the learned potential PET-MAD (108 atoms): 474 s on 16 vCPUs (AMD EPYC).", "r²SCAN+rVV10 single point on a slab in our DFT code, with a search for lower electronic states, 2 runs (104 to 108 atoms): 226 to 1,045 s each on 16 vCPUs (AMD EPYC, Intel Xeon).", "optB88-vdW single point on a slab in our DFT code, with a search for lower electronic states, 2 runs (104 to 108 atoms): 69 to 160 s each on 16 vCPUs (AMD EPYC, Intel Xeon).", "RPBE single point on a slab in our DFT code, with a search for lower electronic states, 2 runs (104 to 108 atoms): 55 to 138 s each on 16 vCPUs (AMD EPYC, Intel Xeon).", "rev-vdW-DF2 force constants of an adsorbate by finite differences in our DFT code (108 atoms): 2,155 s on 16 vCPUs (Intel Xeon)."]}